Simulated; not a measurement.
{"material": "amorphous InGaZnO₄", "defect": "interstitial H", "method": "These results are calculated by density functional theory, in the hybrid HSE06 unless a key names another functional. The film is modelled by 6 periodic cells, with no surface, which were chosen from 8 for a low energy and a wide gap. First the learned potential PET-MAD-S 1.6 quenched them from the melt at about 60 K/ps, with springs to keep hot anions from pairing. r²SCAN then aged each by keeping whichever of over 100 local disturbances lowered it, and r²SCAN+rVV10 relaxed it to zero stress. Plain r²SCAN then relaxed its atoms once more. Each site is a random hollow of a cell. The film only relaxes about the defect, and isn't melted or annealed with it, so an impurity that was there during growth may be bonded otherwise. The search can move the defect by a bond or more, and to another place at each charge. Our plane-wave PAW DFT code relaxed each charge at fixed volume and spin, first in r²SCAN (500 eV) from distorted starts and from the neighbouring charges' structures, and then in HSE06 (450 eV) from the best of those, at the k-point (¼, ¼, ¼), with Γ too for the band edges. Spin–orbit coupling and zero-point motion are left out. Charged cells have Kumagai and Oba's correction, and vertical levels that of Gake et al., both in our own code, with the film's dielectric constants from perturbation theory in r²SCAN, at Γ in one to three of its cells.", "known_error": "In our tests, mostly on vacancies, H and main-group guests in oxides and nitrides, a site's thermodynamic level in HSE06 moved by 0.05 eV in VASP at the same structures (root mean square), by 0.2 in a cell four times as large, and by 0.2 with 60% more starts, which moved a mean of six sites by 0.1. Most hardly moved, and a few by 1 eV or more. Those starts moved HSE06's vertical levels by 0.4 eV, and formation energies in both HSE06 and r²SCAN by 0.2, apart from two sites in Si₃N₄. Where we compared them, HSE06's gaps of such cells lay from about 1.5 eV under measured ones (SiO₂ and AlN) to about 1 over (Nb₂O₅), so whether a level near an edge is in a real film's gap isn't settled.", "check_against_measurements": "In HSE06, eleven vertical levels in amorphous oxides were 0.9 eV from measured absorption, photoemission and detrapping energies (root mean square), which misses our bar of 0.6, though an absorption also has the attraction that these leave out. The error in a change was 1.2 eV, against 2.1 for predicting none. HSE06's thermodynamic levels in two silicate glasses failed against redox potentials in melts: under 80% of pairs were in order, and changes were worse than predicting none. A melt compensates each charge and these cells don't, and the errors follow the defect's charge, by about 1 eV for each unit.", "definitions": "A level is the Fermi level at which two relaxed charges are equal in energy, whatever barrier lies between them. A vertical level keeps the atoms of its first charge, and has no attraction between electron and hole. Each method's edges are its own highest filled and lowest empty levels of the same cell with nothing added. They can be tail states, and they and the film's own traps can lie on the miscoordinated atoms that a fast quench leaves. U is the level at which a charge gains an electron less that at which it loses one. It is given only at sites where every carrier is on or beside the defect, so its mean needn't be the difference of the mean levels. A carrier counts as spread if under about half of it lies in a sphere of 15 atoms' volume. So small a cell can't hold a shallow, hydrogen-like state. A state with no unpaired electron is spin-restricted. Each method has its own state of each charge, which is the lowest that it found, except that one with a spread carrier has to be 0.7 eV lower to count, and one with a carrier trapped elsewhere 0.5 eV. Charges that weren't tried can be lower, as the film itself can trap further carriers. A bond is any contact within 0.45 Å of the covalent radii's sum that no third atom bridges at over 80°. Formation energies have the Fermi level at the method's own valence edge, and exchange atoms with H₂ molecules. They leave out what the glass itself gained, where undoing the defect shows a gain. An atom's spin or share is that in its Voronoi cell.", "charges_tried": ["+1", "0", "−1"], "site": "3 of 12", "place_angstrom": [8.8, 1.01, 9.65], "the_host_cells_atoms_by_number_of_bonds_in_r2scan": {"Ga": {"4": 9, "5": 6}, "In": {"5": 5, "6": 10}, "O": {"3": 24, "4": 36}, "Zn": {"4": 10, "5": 5}}, "structure_before_relaxing_made_from_the_r2scan_host": {"lattice_angstrom": [[11.193, -0.262, -0.136], [-0.263, 10.803, -0.078], [-0.131, -0.079, 10.673]], "positions_angstrom": {"Ga1": [0.13, 7.38, 0.63], "Ga2": [2.57, 9.74, 6.59], "Ga3": [3.86, 1.04, 4.49], "Ga4": [5.54, 6.13, 0.78], "Ga5": [6.96, 1.76, 7.5], "Ga6": [9.32, 9.32, 11.38], "Ga7": [7.17, 3.53, 2.09], "Ga8": [4.3, 9.15, 3.38], "Ga9": [9.48, 0.46, 6.67], "Ga10": [1.56, 3.1, 3.45], "Ga11": [9.74, 8.74, 3.86], "Ga12": [3.21, 8.13, 0.65], "Ga13": [6.94, 7.1, 3.56], "Ga14": [5.36, 2.3, 10.32], "Ga15": [8.97, 8.47, 6.85], "In16": [2.09, 1.77, 6.79], "In17": [7.76, 2.2, 4.61], "In18": [4.68, 3.79, 7.03], "In19": [1.55, 6.71, 3.29], "In20": [4.29, 6.9, 5.77], "In21": [10.52, 3.91, 1.05], "In22": [4.56, 4.21, 3.6], "In23": [0.8, 10.43, 9.0], "In24": [10.08, 5.67, 8.34], "In25": [3.47, 1.12, 1.37], "In26": [7.38, 5.16, 6.05], "In27": [1.71, 4.87, 6.41], "In28": [4.36, 10.01, 8.98], "In29": [6.05, 9.75, 5.97], "In30": [10.47, 2.58, 8.89], "O31": [6.67, 5.79, 10.16], "O32": [5.87, 8.57, 9.52], "O33": [6.16, 5.68, 4.44], "O34": [0.9, 1.2, 2.87], "O35": [2.98, 0.22, 8.07], "O36": [9.38, 7.53, 10.98], "O37": [10.04, 7.03, 6.79], "O38": [8.85, 4.21, 4.88], "O39": [2.71, 8.86, 9.72], "O40": [5.22, -0.16, 4.45], "O41": [5.42, 5.82, 7.2], "O42": [2.51, 4.77, 2.8], "O43": [8.6, 4.72, 1.95], "O44": [3.66, 4.84, 5.39], "O45": [9.15, 9.92, 8.02], "O46": [8.77, 7.16, 3.83], "O47": [5.62, 4.69, 1.85], "O48": [3.22, 7.77, 4.12], "O49": [0.42, 6.83, 9.6], "O50": [-0.2, 3.56, 3.12], "O51": [3.35, 2.34, 3.22], "O52": [8.77, 1.85, 7.92], "O53": [-0.13, 6.12, 1.99], "O54": [9.45, 4.27, 9.84], "O55": [0.45, 5.91, 4.91], "O56": [8.03, 5.49, 7.95], "O57": [7.86, 10.2, 0.2], "O58": [9.86, 1.55, 5.19], "O59": [4.2, 8.91, 6.79], "O60": [9.37, 9.59, 5.44], "O61": [5.9, 2.95, 8.68], "O62": [3.92, 3.08, 0.32], "O63": [7.15, 2.77, 0.35], "O64": [11.04, 4.04, 7.35], "O65": [5.83, 8.32, 4.36], "O66": [7.58, 0.6, 5.98], "O67": [0.3, 1.29, 7.91], "O68": [6.65, 3.17, 6.26], "O69": [9.58, 9.92, 2.47], "O70": [3.78, 6.37, 0.36], "O71": [10.19, 1.86, 0.18], "O72": [6.25, 0.13, 8.1], "O73": [2.97, 10.47, 2.74], "O74": [1.63, 8.0, 1.54], "O75": [8.46, 1.89, 2.61], "O76": [1.28, 3.08, 5.32], "O77": [-0.26, 9.97, 10.75], "O78": [1.03, 9.05, 7.35], "O79": [1.89, 1.07, 10.51], "O80": [2.33, 6.77, 6.89], "O81": [4.07, 2.02, 6.03], "O82": [2.71, 3.54, 7.93], "O83": [0.37, 8.59, 4.12], "O84": [4.63, 8.82, 1.57], "O85": [7.16, 8.22, 7.02], "O86": [6.14, 2.79, 3.45], "O87": [6.78, 7.31, 1.72], "O88": [5.08, 0.62, 0.07], "O89": [1.14, 3.99, 0.0], "O90": [2.34, 0.1, 5.33], "Zn91": [9.83, 5.36, 3.58], "Zn92": [2.28, 2.82, 9.67], "Zn93": [7.39, 9.79, 8.87], "Zn94": [10.49, 3.36, 5.53], "Zn95": [0.44, 1.03, 1.0], "Zn96": [2.74, 4.76, 0.84], "Zn97": [8.29, 6.26, 0.84], "Zn98": [6.44, 6.92, 8.48], "Zn99": [6.34, 9.05, 0.74], "Zn100": [7.48, 4.16, 9.4], "Zn101": [1.2, 10.24, 3.52], "Zn102": [8.39, 1.27, 0.77], "Zn103": [10.22, 1.29, 3.25], "Zn104": [0.48, 7.66, 5.94], "Zn105": [1.86, 7.53, 8.55], "H106": [8.8, 1.01, 9.65]}}, "gap_in_hse06_ev": 2.7, "gap_in_r2scan_ev": 1.5, "levels": [{"charges": "+1/0", "above_valence_edge_in_hse06_ev": null, "below_conduction_edge_in_hse06_ev": null, "notes_on_hse06": ["Here there is no value, as a carrier is spread over the cell at charge 0."]}, {"charges": "0/−1", "above_valence_edge_in_hse06_ev": null, "below_conduction_edge_in_hse06_ev": null, "notes_on_hse06": ["Here there is no value, as a carrier is spread over the cell at charge 0."]}, {"charges": "+1/−1", "above_valence_edge_in_hse06_ev": 3.5, "below_conduction_edge_in_hse06_ev": -0.8, "above_valence_edge_in_r2scan_ev": 2.56, "notes_on_hse06": ["Here it lies above the conduction edge, so charge −1 is at best metastable."]}], "vertical_levels": [{"from_charge": "−1", "to_charge": "0", "above_valence_edge_in_hse06_ev": 0.53, "below_conduction_edge_in_hse06_ev": 2.17}], "states_in_hse06": [{"charge": "+1", "unpaired_electrons": 0, "carriers": "on or beside the defect", "lowest_of_the_charges_tried_at_fermi_levels": "throughout the gap", "formation_energy_in_hse06_ev": -2.85, "formation_energy_in_r2scan_ev": -1.93, "correction_included_in_hse06_ev": 0.17, "bonds_of_the_added_H": "O at 0.99 Å", "unpaired_electrons_tried_in_either_method": [0], "starts": {"HSE06": 1, "r²SCAN": 20}, "largest_force_ev_per_angstrom": 0.031, "relaxed_positions_of_atoms_that_moved_over_0.15_angstrom": {"In23": [1.01, 10.42, 9.03], "O45": [9.1, 9.84, 8.14], "O77": [-0.53, 10.15, 10.44], "Zn93": [7.26, 9.71, 8.9], "H106": [9.97, -0.89, 9.0]}}, {"charge": "0", "unpaired_electrons": 1, "carriers": "some spread over the cell", "bonds_of_the_added_H": "O at 0.99 Å", "atoms_with_most_spin": [{"atom": "In30", "spin": 0.04, "from_the_added_atom_angstrom": 3.5, "bonds": "O at 2.08, O at 2.15, O at 2.19, O at 2.21, O at 2.23 Å"}], "other_minima": [{"uncorrected_energy_over_this_in_hse06_ev": 0.27, "unpaired_electrons": 1}], "unpaired_electrons_tried_in_either_method": [1], "starts": {"HSE06": 2, "r²SCAN": 21}, "largest_force_ev_per_angstrom": 0.02, "relaxed_positions_of_atoms_that_moved_over_0.15_angstrom": {"In23": [1.0, 10.41, 9.02], "O45": [9.09, 9.8, 8.18], "O60": [9.45, 9.61, 5.57], "O77": [-0.52, 10.14, 10.46], "Zn93": [7.26, 9.71, 8.91], "H106": [9.97, -0.94, 9.03]}}, {"charge": "−1", "unpaired_electrons": 0, "formation_energy_in_hse06_ev": 4.15, "formation_energy_in_r2scan_ev": 3.19, "correction_included_in_hse06_ev": 0.12, "bonds_of_the_added_H": "Zn at 1.71, Zn at 1.75 Å", "other_minima": [{"uncorrected_energy_over_this_in_hse06_ev": -0.38, "unpaired_electrons": 0, "carriers": "some spread over the cell"}], "unpaired_electrons_tried_in_either_method": [0], "starts": {"HSE06": 2, "r²SCAN": 15}, "largest_force_ev_per_angstrom": 0.03, "relaxed_positions_of_atoms_that_moved_over_0.15_angstrom": {"Ga9": [9.32, 0.38, 6.48], "In30": [10.34, 2.5, 8.84], "O32": [5.97, 8.7, 9.48], "O33": [6.1, 5.83, 4.54], "O40": [5.07, -0.17, 4.53], "O45": [8.96, 9.97, 7.91], "O52": [8.8, 1.94, 7.6], "O57": [7.94, 10.07, 0.47], "O63": [7.08, 2.98, 0.35], "O65": [6.02, 8.57, 4.13], "O66": [7.52, 0.59, 5.83], "O67": [0.42, 1.34, 8.05], "O69": [9.9, 9.87, 2.52], "O72": [6.13, 0.11, 7.86], "O85": [7.09, 8.03, 6.81], "Zn93": [7.41, 10.2, 9.08], "Zn102": [8.31, 1.31, 0.61], "H106": [7.66, 1.04, 9.63]}}]}